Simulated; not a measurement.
{"formula": "Cr4InAlC2", "space_group": "P-6m2", "property": "magnetic ordering temperature, exchange couplings and magnons", "method": {"name": "r²SCAN linear response, with a classical Monte Carlo", "program": "The DFT code and UppASD 6.0.2"}, "notes": ["The spins are turned slightly, with all the electrons free to relax, and the energy is mapped on E = −Σ J e·e over pairs of unit vectors, so a positive J favours parallel spins.", "The model leaves out anisotropy, which can hold a collinear order against a small gain.", "The Curie–Weiss temperature is much rougher than an ordering temperature, and can have the wrong sign where couplings compete.", "A coupling's neighbours are the number of such pairs that an atom of its first site has, on average.", "An element's sites are numbered as they come in the structure.", "The remaining notes are on the crystal's structure and ground state.", "r²SCAN puts the magnetic metals Cr, Fe and Co too low in energy beside many of their compounds, so one that has been made can seem unstable, most of all where that element is among its competing phases.", "r²SCAN can give a metal moments that are too large, or that the real one lacks, and can choose the wrong order."], "caution": "Some of these results are doubtful; see the notes after them.", "values": {"curie_temperature_K": null, "mean_field_temperature_K": null, "curie_weiss_temperature_K": -465, "model_keeps_the_order": false, "magnon_bandwidth_meV": null, "mean_spins_with_what_they_induce_μB": {"Cr1": 1.9, "Cr2": 2.14}, "chief_couplings": [{"pair": "Cr1–Cr2", "distance_Å": 2.68, "neighbours": 3, "spins": "opposed", "J_meV": -16.1}, {"pair": "Cr1–Cr2", "distance_Å": 4.02, "neighbours": 3, "spins": "opposed", "J_meV": -23.2}, {"pair": "Cr1–Cr1", "distance_Å": 3.0, "neighbours": 6, "spins": "parallel", "J_meV": -0.8}, {"pair": "Cr1–Cr1", "distance_Å": 4.24, "neighbours": 1, "spins": "parallel", "J_meV": 161.9}, {"pair": "Cr1–Cr1", "distance_Å": 5.2, "neighbours": 6, "spins": "parallel", "J_meV": -14.5}, {"pair": "Cr1–Cr1", "distance_Å": 5.2, "neighbours": 6, "spins": "parallel", "J_meV": 8.5}, {"pair": "Cr2–Cr2", "distance_Å": 3.0, "neighbours": 6, "spins": "parallel", "J_meV": 19.1}, {"pair": "Cr2–Cr2", "distance_Å": 4.65, "neighbours": 1, "spins": "parallel", "J_meV": 120.0}, {"pair": "Cr2–Cr2", "distance_Å": 6.01, "neighbours": 6, "spins": "parallel", "J_meV": -27.0}]}, "structure": {"cell": {"a": 3.004, "c": 12.96}, "sites": [["Cr", "2g", 0, 0, 0.3365], ["Cr", "2h", "1/3", "2/3", 0.1793], ["In", "1a", 0, 0, 0], ["Al", "1d", "1/3", "2/3", 0.5], ["C", "2i", "2/3", "1/3", 0.2571]], "relaxed_in": "r²SCAN", "starting_structure": "a calculated one from the Open Quantum Materials Database"}, "ground_state": {"method": "r²SCAN", "program": "dft", "energy_above_hull_meV_per_atom": 30, "magnetic_order": "ferrimagnetic"}, "notes_on_the_results": {"notes": ["In this calculation it is a metal.", "All of one atom's couplings add up to: Cr1 +165, Cr2 +184 meV. In such a sum each counts as positive where it favours this order. The model fades them out between 12 and 24 Å, and each sum is of the faded ones, though the chief couplings are given whole. Couplings that aren't listed change these sums markedly. In the model, parallel spins lie 149 meV per spin above this order, with the structure held.", "Cooled in UppASD, the model ends in a spiral or canted state, 72 meV per spin below this order. That gain is 45.1% of the cooled state's energy. In that state the Cr2–Cr2 pairs at 6.01 Å that are parallel in this order have a mean cosine of −0.50, and the Cr1–Cr1 pairs at 6.01 Å that are parallel in this order have a mean cosine of −0.50.", "In a classical Monte Carlo (UppASD) the cooled state orders at 765 K, against 1400 K in mean field. Since that state isn't the collinear order that was calculated, neither of its temperatures is given as a value. Couplings from small turns may not hold so far from the calculated order, so they suggest only that turning some spins would lower it. In one direction its order has next to no stiffness, since its layers or chains are hardly coupled or since couplings cancel, and a lone layer or chain of such spins never quite orders. So the Monte Carlo's figure is only an estimate: the temperature at which the order spreads across the finite sample that was simulated, or across one of its layers. Whether and where the real crystal orders would depend on its anisotropy and on quantum fluctuations, which are left out. In a ferrimagnet the Curie–Weiss temperature describes only the susceptibility far above the transition, and says little about the transition itself.", "The response is on a k-mesh of 1,024 points, with a smearing of 0.1 eV.", "A metal's distant couplings converge slowly. In our test on 142 metals of up to 16 atoms, by the force theorem, a k-mesh 1.5 times as fine, with the couplings faded out by 36 Å, changed the mean-field temperature by a median 1%. It changed those stiffnesses and magnon speeds that we would give as values by a median 3%, and one in ten by over 14%, and it reversed the order's stability against small turns in 9 of the metals."]}, "run_times": {"this_property": ["r²SCAN single point (8 atoms, 243 k-points, spin-polarised, light settings): 8 s on 4 vCPUs (Intel Xeon).", "r²SCAN single point with exchange couplings (8 atoms, 1,024 k-points, spin-polarised): 25 min on 8 vCPUs (Intel Xeon).", "UppASD, classical Heisenberg Monte Carlo temperature scan with the model's ground state (4 spins and 4,590 couplings per cell, supercells of some thousands of spins): 30 min on 4 vCPUs (AMD EPYC).", "Together these used 5.3 vCPU-hours."]}}